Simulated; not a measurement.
{"formula": "Pd3Pt2In", "space_group": "P2_1/m", "property": "electric field gradients and quadrupole couplings", "method": {"name": "r²SCAN", "program": "our DFT code", "known_error": "These runs use's own PAW data, which differ from the ground state's."}, "notes": ["The gradients are for atoms at rest. Vzz is the tensor's principal value of largest size. A coupling is the size of eQVzz/h, for the isotope's tabulated quadrupole moment Q (Stone, IAEA, INDC(NDS)-0833, 2021). A site's number counts its element's sites in the structure's order.", "Spin–orbit coupling is left out, which can move the gradients at and beside Pt and In. In our tests it moved some heavy elements' by next to nothing, and Bi's in Bi₂Se₃ by over half."], "caution": "Some of these results are doubtful; see the notes after them.", "structure": {"cell": {"a": 5.59, "b": 4.003, "c": 8.425, "beta": 91.48}, "sites": [["Pd", "2e", 0.1229, 0.25, 0.0836], ["Pd", "2e", 0.1313, 0.25, 0.7506], ["Pd", "2e", 0.6251, 0.25, 0.4166], ["Pt", "2e", 0.1184, 0.25, 0.4181], ["Pt", "2e", 0.6272, 0.25, 0.0818], ["In", "2e", 0.6308, 0.25, 0.7484]], "relaxed_in": "r²SCAN", "starting_structure": "a calculated one from the Alexandria database"}, "values": {"sites": {"Pd1": {"Vzz_1e21_V_per_m2": 2.59, "asymmetry": 0.71, "isotope": "105Pd", "quadrupole_coupling_size_MHz": 41.3, "highest_NQR_line_MHz": 11.5}, "Pd2": {"Vzz_1e21_V_per_m2": 2.98, "asymmetry": 0.68, "isotope": "105Pd", "quadrupole_coupling_size_MHz": 47.6, "highest_NQR_line_MHz": 13.3}, "Pd3": {"Vzz_1e21_V_per_m2": 2.52, "asymmetry": 0.57, "isotope": "105Pd", "quadrupole_coupling_size_MHz": 40.2, "highest_NQR_line_MHz": 11.4}, "Pt1": {"Vzz_1e21_V_per_m2": -2.17, "asymmetry": 0.56, "Vzz_axis": "at 48° to its shortest bond (to Pd)"}, "Pt2": {"Vzz_1e21_V_per_m2": -1.97, "asymmetry": 0.45, "Vzz_axis": "at 36° to its shortest bond (to Pd)"}, "In": {"Vzz_1e21_V_per_m2": 1.69, "asymmetry": 0.54, "isotope": "115In", "quadrupole_coupling_size_MHz": 31.5, "highest_NQR_line_MHz": 5.13}}}, "ground_state": {"method": "r²SCAN", "program": "our DFT code", "energy_above_hull_meV_per_atom": 23, "magnetic_order": "none"}, "notes_on_the_results": {"notes": ["At Pt1, a coarser mesh of k-points changes the gradient by 24%.", "At Pt2, a coarser mesh of k-points changes the gradient by 23%.", "By Löwdin's projections in our DFT code, Pt1's d orbitals hold 9.07 electrons, and dxy + dx²−y² − (dxz + dyz)/2 − dz² is −0.01, with z along the axis of Vzz; Pt2's d orbitals hold 9.06 electrons, and dxy + dx²−y² − (dxz + dyz)/2 − dz² is +0.05, with z along the axis of Vzz. These counts move charge from anions to cations, so they compare only between sites with like neighbours, and to about 0.03 electron. A positive imbalance makes Vzz more positive, but uneven p orbitals, which aren't counted, often outweigh it.", "The gradient at Pd1, Pd2, Pd3, Pt1 and Pt2 is what is left of large parts that cancel. In our repeats of gradients over 0.3 × 10²¹ V/m² that passed our other checks, our DFT code's and VASP's sizes differed by over a quarter at 3 of 36 sites of Pd.", "At Pd1, Pd2, Pd3 and In, a coarser mesh of k-points may change the gradient by up to a quarter, or by 0.04 × 10²¹ V/m² where it is small.", "We haven't compared a gradient at Pt1 and Pt2 with measurement, so the known error doesn't cover it."]}, "run_times": {"this_property": ["Our DFT code, r²SCAN single point with electric field gradients (12 atoms, 960 k-points): 50 s on 16 vCPUs (Intel Xeon).", "Our DFT code, r²SCAN single point with electric field gradients on a coarser k-mesh as a check (12 atoms, 500 k-points): 55 s on 4 vCPUs (Intel Xeon).", "Our DFT code, r²SCAN single point (12 atoms, 500 k-points): 31 s on 16 vCPUs (AMD EPYC).", "Together these used 25 vCPU-minutes."]}}